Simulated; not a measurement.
{"formula": "SrCl2", "space_group": "Fm-3m", "property": "the electronic and static permittivities, Born charges and optical vibrations at Γ", "method": {"name": "the dielectric response, starting from the crystal as relaxed in RPBE", "program": "our DFT code", "run_in": "RPBE", "as_run": ["Our DFT code calculated the response to a field and the vibrations at Γ by perturbation theory in RPBE, for the relaxed crystal."], "by_quantity": ["birefringence: RPBE, of the electrons alone, at long wavelengths; in size", "refractive index: RPBE, of the electrons alone, at long wavelengths"], "in_general": "Perturbation theory gives the electronic permittivity and, except in most magnets, the Born charges. Where it can't take the ground state's functional, another stands in. Harmonic vibrations give the ions' part. Against measurements, r²SCAN's electronic permittivity was typically 5% off (HSE06's 2%), at worst 31% high or 66% low, and the top frequency 3%. Across 120 crystals, r²SCAN's static permittivity was typically 4% off below 20, and 21% above. Our DFT code gives the electrons' response and force constants. A repeat uses VASP. Our own scripts take slopes where runs give only forces or Berry phases, impose symmetry and sum rules, find the modes, and apply Gonze and Lee's formulas."}, "notes": ["Our DFT code calculated the response to a field and the vibrations at Γ by perturbation theory in RPBE, for the relaxed crystal."], "structure": {"cell": {"a": 7.182}, "sites": [["Sr", "4a", 0, 0, 0], ["Cl", "8c", 0.25, 0.25, 0.25]], "relaxed_in": "RPBE", "starting_structure": "a measured one from the Crystallography Open Database"}, "values": {"electronic_permittivity": 2.75, "static_permittivity": 10.2, "refractive_index": 1.658, "birefringence": 0, "lowest_optical_vibration_at_Γ_in_cm⁻¹": 107, "highest_vibration_at_Γ_without_the_longitudinal_shift_in_cm⁻¹": 159, "highest_vibration_at_Γ_with_the_longitudinal_shift_in_cm⁻¹": 206}, "notes_on_the_results": {"notes": ["Electronic permittivity ε∞, with the ions held: 2.75. Well below the gap and above the vibrations, the mean gives a refractive index of 1.658.", "Born charges in e, as means over directions: Sr +2.51, Cl −1.26.", "Static permittivity, with the ions free and the cell held: 10.2. The ions' part comes from the vibration at 107 cm⁻¹, whose kinetic energy is 55% Cl and 45% Sr.", "Optical vibrations at Γ, without the longitudinal shift, in cm⁻¹: 107* (×3), 159 (×3). Those marked * are infrared-active. The lowest one's kinetic energy is 55% Cl and 45% Sr, and the highest one's 100% Cl. With the field that a long polar wave brings, the highest frequency in any direction is 206 cm⁻¹, and that vibration's kinetic energy is 55% Cl and 45% Sr."]}, "run_times": {"this_calculation": ["Our DFT code, RPBE DFPT Γ-point phonons, permittivity and Born charges with their ground state (3 atoms, 5×5×5 k-mesh): 5 s on 4 vCPUs (AMD EPYC)."]}}